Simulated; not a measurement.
{"formula": "CoIr", "space_group": "R-3m", "property": "relaxed structure and formation energy", "method": {"name": "r²SCAN", "program": "dft", "known_error": "On magnetic metals in our tests, it missed measured formation enthalpies by 0.08 eV per atom and volumes by 2% on average. Its competing phases and elements may have used any of our builds. Put on one zero, their energies agreed within 0.13 meV per atom in nine of ten, but about one magnetic run in fifty ended in another state."}, "notes": ["A learned potential took the relaxation's first steps, and DFT finished it. No distortion of lower symmetry was looked for, except any that an order of spins or orbitals brings, so the crystal may be unstable against one.", "The values with spin–orbit coupling rest on a further run, with no atom moved and the spins started along c. All the others leave it out.", "The hull is built from a list of measured and predicted phases of these elements, in the same method. Most of those were relaxed by a learned potential and then loosely by DFT, which in a few left the potential's cell as it was.", "In our tests the cohesive energies of 22 transition metals missed by 0.4 eV per atom on average, and a compound carries its elements' errors in proportion.", "The states at the Fermi level are averaged over about 0.1 eV.", "The formation energy is relative to ferromagnetic fcc Co (lower in r²SCAN than its usual form) and fcc Ir.", "The relaxed crystal is itself among the listed phases, one from the Materials Project.", "r²SCAN puts the magnetic metals Cr, Fe and Co too low in energy beside many of their compounds, so one that has been made can seem unstable, most of all where that element is among its competing phases. In our tests, the formation energies of CoSb, Co₂P, Zr₂Co, HfCo₂, FeGe, FeSi and Cr₃Si lay about 0.1 to 0.2 eV per atom above measured ones, but those of Pt's alloys with Cr or Fe (CrPt₃, FePt, FePt₃ and Fe₃Pt) lay about as far below.", "r²SCAN can give a metal moments that are too large, or that the real one lacks, and can choose the wrong order."], "caution": "Some of these results are doubtful; see the notes after them.", "structure": {"cell": {"a": 2.652, "c": 12.611}, "sites": [["Co", "3a", 0, 0, 0], ["Ir", "3b", 0, 0, 0.5]], "relaxed_in": "r²SCAN", "before_relaxation": {"source": "a calculated one from the Open Quantum Materials Database", "space_group": "R-3m", "cell": {"a": 2.664, "c": 12.606}, "sites": [["Co", "3a", 0, 0, 0], ["Ir", "3b", 0, 0, 0.5]]}}, "values": {"formation_energy_eV_per_atom": 0.046, "energy_above_hull_meV_per_atom": 46, "cohesive_energy_eV_per_atom": 5.88, "band_gap_eV": 0.0, "states_at_fermi_level_per_eV_per_atom": 1.07, "unenhanced_sommerfeld_coefficient_mJ_per_K2_per_mol_of_atoms": 2.52, "density_g_per_cm3": 16.29, "volume_Å3_per_atom": 12.8, "magnetic_order": "antiferromagnetic", "kind_of_order_is_decided_in_this_method": true, "net_moment_μB_per_formula_unit": 0.0, "formation_energy_with_spin_orbit_eV_per_atom": 0.037, "band_gap_with_spin_orbit_eV": 0.0, "states_at_fermi_level_with_spin_orbit_per_eV_per_atom": 1.11, "dimensions_of_bonding": 3, "is_polar": false, "nearest_neighbours_Å": {"Co–Ir": 2.6}, "neighbours": {"Co": "6 Ir at 2.60 Å and 6 Co at 2.65 Å [cuboctahedron]", "Ir": "6 Co at 2.60 Å and 6 Ir at 2.65 Å [cuboctahedron]"}, "lowest_mixture_of_other_formulas": [{"formula": "Co", "share_of_atoms": 0.5}, {"formula": "Ir", "share_of_atoms": 0.5}], "energy_above_that_mixture_meV_per_atom": 46}, "notes_on_the_results": {"notes": ["Another structure of this formula, one from the Materials Project in space group P-6m2, lies 35 meV per atom below the crystal. That structure has a formation energy of 0.011 eV per atom and 12.9 Å³ per atom, and is listed with 2 atoms in its primitive cell. On its own mesh of k-points, that structure's gap is zero in r²SCAN.", "In its magnetic order, a distortion shifts atoms by up to 0.01 Å, which is averaged out in the structure that is given."]}, "run_times": {"relaxation_and_ground_state": ["The learned potential PET-OMat, first guess at the structure, which DFT may not use (2 atoms): 12 s on 4 vCPUs (AMD EPYC).", "r²SCAN single point, 10 runs: from 6 s (2 atoms, 432 k-points, spin-polarised) to 25 s (8 atoms, 784 k-points, spin-polarised, light settings) on 4 vCPUs, summing to 2.2 min.", "r²SCAN single point, 5 runs (spin-polarised): from 10 s (4 atoms, 1,568 k-points, light settings) to 29 s (8 atoms, 2,700 k-points) on 16 vCPUs (AMD EPYC), summing to 92 s.", "r²SCAN relaxation, 2 runs (spin-polarised, 6 steps): 15 s (4 atoms, 784 k-points) and 30 s (2 atoms, 4,000 k-points) on 4 vCPUs (AMD EPYC).", "r²SCAN relaxation, 6 runs (spin-polarised): from 12 s (4 atoms, 686 k-points, 7 steps) to 24 s (8 atoms, 2,700 k-points, 5 steps) on 16 vCPUs (AMD EPYC), summing to 1.8 min.", "r²SCAN single point with band energies (8 atoms, 2,700 k-points, bands at 266 k-points, spin-polarised): 32 s on 16 vCPUs (Intel Xeon).", "r²SCAN single point with density of states (8 atoms, 256 k-points, 2,048-point k-mesh for the density of states, spin-polarised): 9 s on 16 vCPUs (AMD EPYC).", "r²SCAN+SOC single point with density of states (8 atoms, 256 k-points, 2,048-point k-mesh for the density of states): 31 s on 16 vCPUs (AMD EPYC).", "Together these used 85 vCPU-minutes."]}}